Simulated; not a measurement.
{"formula": "La3Zn4Ge2", "space_group": "C2/m", "property": "Bader charges", "method": {"name": "r²SCAN, with Bader's analysis of the density", "program": "our DFT code", "known_error": "In our tests on over 100 crystals, our DFT code's and VASP's mean charges of an element differed by 0.01 e in the median, and by about 0.3 e at most, in perchlorates, where our DFT code's match a calculation with all the electrons."}, "notes": ["Sites are numbered by element in the order of the structure's list, and are given only where an element's atoms differ by 0.05 e or more.", "A Bader charge is not an oxidation state: in a salt it's usually smaller, and in an alloy it also counts how the atoms share the space.", "Our own script averages the atoms' charges, and gives any maximum of the density on a bond between two like atoms of a non-metal or metalloid to those atoms.", "Electrons between the atoms, as in an electride, count as an atom's unless the density has a maximum there."], "structure": {"cell": {"a": 11.418, "b": 4.328, "c": 8.717, "beta": 103.81}, "sites": [["La", "2a", 0, 0, 0], ["La", "4i", 0.3289, 0, 0.3452], ["Zn", "4i", 0.0296, 0, 0.367], ["Zn", "4i", 0.2572, 0, 0.9277], ["Ge", "4i", 0.3871, 0, 0.724]], "relaxed_in": "r²SCAN", "starting_structure": "a calculated one from the Alexandria database"}, "values": {"mean_charges_e": {"La": 1.47, "Zn": -0.46, "Ge": -1.29}, "charges_of_unlike_sites_e": {"Zn1": -0.42, "Zn2": -0.5}, "mean_basin_volumes_Å3": {"La": 23.7, "Zn": 20.6, "Ge": 27.9}}, "ground_state": {"method": "r²SCAN", "program": "our DFT code", "energy_above_hull_meV_per_atom": 15, "magnetic_order": "none"}, "run_times": {"this_property": ["Our DFT code, r²SCAN single point with Bader charges (9 atoms, 480 k-points): 19 s on 16 vCPUs (AMD EPYC)."]}}